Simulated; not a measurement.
{"formula": "HfCuZn2", "space_group": "Cmcm", "property": "Bader charges", "method": {"name": "r²SCAN, with Bader's analysis of the density", "program": "our DFT code", "known_error": "In our tests on over 100 crystals, our DFT code's and VASP's mean charges of an element differed by 0.01 e in the median, and by about 0.3 e at most, in perchlorates, where our DFT code's match a calculation with all the electrons."}, "notes": ["A Bader charge is not an oxidation state: in a salt it's usually smaller, and in an alloy it also counts how the atoms share the space.", "Our own script averages the atoms' charges, and gives any maximum of the density on a bond between two like atoms of a non-metal or metalloid to those atoms.", "Electrons between the atoms, as in an electride, count as an atom's unless the density has a maximum there.", "The values leave out spin–orbit coupling."], "structure": {"cell": {"a": 4.085, "b": 9.366, "c": 6.306}, "sites": [["Hf", "4c", 0, 0.0806, 0.25], ["Cu", "4c", 0, 0.793, 0.25], ["Zn", "8f", 0, 0.3707, 0.0528]], "relaxed_in": "r²SCAN", "starting_structure": "a calculated one from the Alexandria database"}, "values": {"mean_charges_e": {"Hf": 1.53, "Cu": -0.8, "Zn": -0.37}, "mean_basin_volumes_Å3": {"Hf": 15.1, "Cu": 15.2, "Zn": 15.0}}, "ground_state": {"method": "r²SCAN", "program": "our DFT code", "energy_above_hull_meV_per_atom": 23, "magnetic_order": "none"}, "run_times": {"this_property": ["Our DFT code, r²SCAN single point with Bader charges (8 atoms, 800 k-points): 51 s on 4 vCPUs (AMD EPYC)."]}}